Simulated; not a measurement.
{"formula": "LiPdGeO4", "space_group": "Imma", "property": "electric field gradients and quadrupole couplings", "method": {"name": "r²SCAN", "program": "dft", "known_error": "In our tests on 74 crystals, none a known magnet or with a U, 83 quadrupole couplings lay typically 10% from the measured ones, but small ones can be far off, and in four salts with nearly degenerate d orbitals Fe's Mössbauer splittings were mostly 1.6 to 3 times too large."}, "notes": ["The gradients are for atoms at rest. Vzz is the tensor's principal value of largest size. A coupling is the size of eQVzz/h, for the isotope's tabulated quadrupole moment Q (Stone, IAEA, INDC(NDS)-0833, 2021). A site's number counts its element's sites in the structure's order.", "The gradients are those of the magnetic state, whose order, uneven filling of the orbitals or slight distortion can give a site a gradient or an asymmetry that the structure's symmetry forbids. Where it makes a site's atoms differ, the largest is given. An NQR line leaves out the hyperfine field of that order, which would split it.", "The remaining notes are on the crystal's structure and ground state.", "r²SCAN can choose the wrong magnetic order, or give one to a crystal that really has none."], "caution": "The crystal's structure or ground state is in some doubt; see the notes after the results.", "structure": {"cell": {"a": 5.684, "b": 5.929, "c": 8.916}, "sites": [["Li", "4e", 0, 0.25, 0.6166], ["Pd", "4a", 0, 0, 0], ["Ge", "4c", 0.25, 0.25, 0.25], ["O", "8h", 0, 0.035, 0.2538], ["O", "8i", 0.237, 0.25, 0.0352]], "relaxed_in": "r²SCAN", "starting_structure": "a calculated one from the Alexandria database"}, "values": {"sites": {"Li": {"Vzz_1e21_V_per_m2": 0.1, "asymmetry": 0.5, "Vzz_axis": "along a", "isotope": "7Li", "quadrupole_coupling_size_MHz": 0.097, "highest_NQR_line_MHz": 0.05}, "Pd": {"Vzz_1e21_V_per_m2": null}, "Ge": {"Vzz_1e21_V_per_m2": -2.85, "asymmetry": 0.09, "isotope": "73Ge", "quadrupole_coupling_size_MHz": 13.5, "highest_NQR_line_MHz": 2.25}, "O1": {"Vzz_1e21_V_per_m2": 4.28, "asymmetry": 0.73, "isotope": "17O", "quadrupole_coupling_size_MHz": 2.65, "highest_NQR_line_MHz": 0.733}, "O2": {"Vzz_1e21_V_per_m2": -5.74, "asymmetry": 0.04, "isotope": "17O", "quadrupole_coupling_size_MHz": 3.55, "highest_NQR_line_MHz": 1.07}}}, "ground_state": {"method": "r²SCAN", "program": "dft", "energy_above_hull_meV_per_atom": 43, "magnetic_order": "antiferromagnetic"}, "notes_on_the_results": {"notes": ["In 10²¹ V/m², Vzz comes out as −8.9 (asymmetry 0.41) at Pd. That isn't given as a value, since it's what is left of large parts that cancel, on which our codes have disagreed.", "The remaining notes are on the crystal's structure and ground state.", "Without a U, the gap in r²SCAN of a compound with moments on an open d shell can be several times too narrow."]}, "run_times": {"this_property": ["r²SCAN single point with electric field gradients (28 atoms, 150 k-points, spin-polarised): 48 s on 16 vCPUs (Intel Xeon)."]}}